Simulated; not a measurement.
{"formula": "SrLaAuTe3", "space_group": "Pnma", "property": "orbital make-up of the electronic states", "method": {"name": "r²SCAN+rVV10, with Löwdin's projections of the states", "program": "our DFT code", "known_error": "In our tests on 61 crystals, our DFT code and VASP agreed within 0.05 eV on a centre and 1 point on a share nine times in ten, but another choice of orbitals often changes a share by 10 to 60% of itself, and typically moves a centre by 0.1 eV, or by 0.3 for an early metal's d and 0.7 for a metal's p."}, "notes": ["Our DFT code projects the states on free atoms' orbitals, made orthogonal by Löwdin's method, and our own script averages over energy, so counts and shares are approximate.", "A shell's centre is the mean energy of the middle 80% of its filled states, over all its element's atoms, and its marks are the means around their 10% and 90% points. Its count includes its share of the bonds, so a formally empty shell has one too.", "Energies are from the valence-band top, and states are counted down to −12 eV, or −17 for La 5d, Te 5s and Te 5p. A shell may have gaps between its marks, so its centre is a mean and needn't be a level. Weight in a distant band can pull a mark far out, and the centre too.", "The shares of the highest filled and the lowest empty state are means over any states that are degenerate with them. Those within 0.3 eV can differ, since a flatter band nearby can outweigh that state.", "The rest of the states lies in shells that aren't named, such as most elements' outer s, or in no orbital, as between the atoms. Most metals' empty p shells aren't projected on, so their neighbours' counts and shares take in part of that weight.", "The empty d shell of Sr is projected on for the shares, and not for the counts.", "The d shells of Sr and La are wide enough to take in part of the neighbours' states, so their weight in the filled states can be too high.", "The f shell of La is empty in the free atom, so its count is mixed in from other states, and its weight in the filled states depends much on the projection.", "r²SCAN puts the empty f levels of La too low, so their share of the lowest empty states can be too high.", "These states are calculated without spin–orbit coupling, which would split Au 5d and Te 5p.", "The remaining notes are on the crystal's structure and ground state.", "Without spin–orbit coupling, a narrow gap in r²SCAN+rVV10 of a compound of Sb, Te, Hg or Tl can be too wide as well as too narrow.", "With spin–orbit coupling a gap in r²SCAN+rVV10 is usually too narrow, so it needn't be nearer the real one than the gap without."], "caution": "The crystal's structure or ground state is in some doubt; see the notes after the results.", "values": {"filled_shells": {"La 5d": {"electrons_per_atom": 2.0, "centre_eV": null, "lower_mark_eV": null, "upper_mark_eV": -1.0}, "La 4f": {"electrons_per_atom": 0.2, "centre_eV": -1.33, "lower_mark_eV": -4.3, "upper_mark_eV": -0.4}, "Au 5d": {"electrons_per_atom": 9.8, "centre_eV": -4.02, "lower_mark_eV": -4.7, "upper_mark_eV": -1.8}, "Te 5s": {"electrons_per_atom": 1.8, "centre_eV": -10.85, "lower_mark_eV": -11.2, "upper_mark_eV": -8.8}, "Te 5p": {"electrons_per_atom": 4.8, "centre_eV": -2.3, "lower_mark_eV": -4.5, "upper_mark_eV": -0.8}}, "shares_within_0.3_eV_of_the_valence_band_top_percent": {"Te 5p": 72, "Au 5d": 14, "La 4f": 6, "Sr 4d": 3, "La 5d": 3, "the rest": 2}, "shares_within_0.3_eV_of_the_conduction_band_bottom_percent": {"La 5d": 60, "Sr 4d": 18, "Te 5p": 7, "La 4f": 3, "Au 5d": 2, "Te 5s": 1, "the rest": 8}, "shares_of_the_highest_filled_state_percent": {"Te 5p": 76, "Au 5d": 14, "La 4f": 6, "Sr 4d": 2, "the rest": 1}, "shares_of_the_lowest_empty_state_percent": {"La 5d": 60, "Sr 4d": 22, "Te 5p": 5, "Au 5d": 4, "La 4f": 1, "Te 5s": 1, "the rest": 8}}, "structure": {"cell": {"a": 11.733, "b": 4.452, "c": 14.773}, "sites": [["Sr", "4c", 0.2255, 0.25, 0.0085], ["La", "4c", 0.4796, 0.25, 0.245], ["Au", "4c", 0.2572, 0.25, 0.7206], ["Te", "4c", 0.084, 0.25, 0.5965], ["Te", "4c", 0.2326, 0.25, 0.339], ["Te", "4c", 0.4504, 0.25, 0.6071]], "relaxed_in": "r²SCAN+rVV10", "starting_structure": "a calculated one from the Open Quantum Materials Database"}, "ground_state": {"method": "r²SCAN+rVV10", "program": "our DFT code", "energy_above_hull_meV_per_atom": 44, "magnetic_order": "none"}, "notes_on_the_results": {"notes": ["Part of La 5d lies far down, among the s bands, which pull its lower mark down to −9.1 eV, and can pull its centre too, which comes out at −2.89 eV, so neither is given as a value.", "The remaining notes are on the crystal's structure and ground state.", "The ground state's band edges weren't searched for again with spin–orbit coupling, so its gap with that may be too wide."]}, "run_times": {"this_property": ["Our DFT code, r²SCAN+rVV10 single point with density of states, 2 runs (24 atoms, 54 k-points, 260-point k-mesh for the density of states): 1.9 to 2.1 min each on 16 vCPUs (AMD EPYC).", "Of these, the runs added for the analysis of the shells (methods run: r²SCAN+rVV10) used 31 vCPU-minutes.", "Of these, the runs added for the analysis of the band edges (methods run: r²SCAN+rVV10) used 34 vCPU-minutes.", "A calculation may also rest on runs that weren't added for it."]}}